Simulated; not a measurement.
{"formula": "AgGaS2", "space_group": "I-42d", "property": "the optical frequencies, with the atoms that move in each", "method": {"name": "lattice dynamics at Γ, starting from the crystal as relaxed in PBE+D3", "program": "our DFT code", "run_in": "PBE+D3", "as_run": ["Our DFT code calculated the vibrations at Γ by perturbation theory in PBE+D3, for the relaxed crystal."], "in_general": "The harmonic frequencies at the zone centre of the primitive cell are calculated in the ground state's own method and magnetic order, for a metal or an insulator. They leave out the longitudinal shift, anharmonicity and the rest of the zone, so they can't show that a crystal is stable. Against 15 or more crystals' measurements, r²SCAN's and HSE06's highest frequency was typically 2 or 3% off, more if soft. Our DFT code gives the force constants, or VASP the forces on displaced atoms, from which our own scripts take them. The scripts impose the crystal's symmetry and the acoustic sum rule, and find the modes."}, "notes": ["Our DFT code calculated the vibrations at Γ by perturbation theory in PBE+D3, for the relaxed crystal."], "values": {"lowest_optical_vibration_at_Γ_in_cm⁻¹": 30, "highest_vibration_at_Γ_without_the_longitudinal_shift_in_cm⁻¹": 356}, "structure": {"cell": {"a": 5.712, "c": 10.428}, "sites": [["Ag", "4a", 0, 0, 0], ["Ga", "4b", 0, 0, 0.5], ["S", "8d", 0.2845, 0.25, 0.125]], "relaxed_in": "PBE+D3", "starting_structure": "a measured one from the Crystallography Open Database"}, "notes_on_the_results": {"notes": ["Optical vibrations at Γ in cm⁻¹, each with the element that has the largest share of its kinetic energy: 30 (×2, 80% Ag), 59 (90% Ag), 63 (47% Ag), 96 (×2, 49% Ga), 156 (×2, 58% Ga), 185 (73% Ga), 209 (81% S), 227 (×2, 83% S), 248 (100% S), 289 (100% S), 314 (×2, 61% S), 327 (79% S), 347 (100% S), 353 (81% S), 356 (×2, 81% S). In a polar crystal these are the transverse frequencies.", "Each element's frequency in cm⁻¹, if one of its atoms moved in every primitive cell, all in step, with the other atoms held, as a root mean square over sites and directions: Ag 90, Ga 200 and S 276. The root mean square of all the frequencies at Γ, with the three acoustic ones as zero, is 224 cm⁻¹."]}, "run_times": {"this_calculation": ["Our DFT code, PBE+D3 DFPT Γ-point phonons with their ground state, 2 runs (8 atoms): 73 s (147 k-points) and 5.5 min (600 k-points) on 16 vCPUs (Intel Xeon)."]}}